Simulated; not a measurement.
{"formula": "Ag2InS3", "space_group": "Fdd2", "property": "orbital make-up of the electronic states", "method": {"name": "r²SCAN, with Löwdin's projections of the states", "program": "our DFT code", "known_error": "In our tests on 61 crystals, our DFT code and VASP agreed within 0.05 eV on a centre and 1 point on a share nine times in ten, but another choice of orbitals often changes a share by 10 to 60% of itself, and typically moves a centre by 0.1 eV, or by 0.3 for an early metal's d and 0.7 for a metal's p."}, "notes": ["Our DFT code projects the states on free atoms' orbitals, made orthogonal by Löwdin's method, and our own script averages over energy, so counts and shares are approximate.", "A shell's centre is the mean energy of the middle 80% of its filled states, over all its element's atoms, and its marks are the means around their 10% and 90% points. Its count includes its share of the bonds, so a formally empty shell has one too.", "Energies are from the Fermi level, and states are counted down to −12 eV, or −17 for In 5s, In 5p and S 3p. A shell may have gaps between its marks, so its centre is a mean and needn't be a level. Weight in a distant band can pull a mark far out, and the centre too.", "Densities of states are of both spins, and are converged to about 5%, except beside narrow peaks and in dips. Those at the Fermi level are averaged over about 0.1 eV, so beside a steep edge they take in its tail.", "The rest of the states lies in shells that aren't named, such as most elements' outer s, or in no orbital, as between the atoms. Most metals' empty p shells aren't projected on, so their neighbours' counts and shares take in part of that weight.", "These states are calculated without spin–orbit coupling, which would split In 5p."], "values": {"filled_shells": {"Ag 4d": {"electrons_per_atom": 9.7, "centre_eV": -3.42, "lower_mark_eV": -4.7, "upper_mark_eV": -1.3}, "In 5s": {"electrons_per_atom": 1.0, "centre_eV": -6.59, "lower_mark_eV": -13.1, "upper_mark_eV": -3.0}, "In 5p": {"electrons_per_atom": 1.5, "centre_eV": null, "lower_mark_eV": null, "upper_mark_eV": -1.5}, "S 3p": {"electrons_per_atom": 4.8, "centre_eV": -2.84, "lower_mark_eV": -5.1, "upper_mark_eV": -0.5}}, "states_at_the_fermi_level_per_eV_per_atom": 0.48, "mean_states_per_eV_per_atom_in_ranges_from_the_fermi_level": {"−1.5 to 0 eV": 0.8, "−0.3 to 0 eV": 0.59, "0 to 0.3 eV": 0.45, "0 to 1.5 eV": 0.11}, "shares_at_the_fermi_level_percent": {"S 3p": 67, "Ag 4d": 29, "In 5p": 1, "the rest": 3}, "states_at_the_fermi_level_per_eV_per_atom_of_its_element": {"Ag 4d": 0.41, "In 5s": 0.009, "In 5p": 0.035, "S 3p": 0.64}}, "structure": {"cell": {"a": 8.153, "b": 24.528, "c": 11.48}, "sites": [["Ag", "8a", 0, 0, 0], ["Ag", "8a", 0, 0, 0.4954], ["Ag", "16b", 0.0051, 0.1667, 0.4912], ["In", "16b", 0.0096, 0.3326, 0.4953], ["S", "16b", 0.0023, 0.2494, 0.8717], ["S", "16b", 0.0051, 0.4172, 0.8718], ["S", "16b", 0.0073, 0.4153, 0.3683]], "relaxed_in": "r²SCAN", "starting_structure": "a calculated one from the Alexandria database"}, "ground_state": {"method": "r²SCAN", "program": "our DFT code", "energy_above_hull_meV_per_atom": 76, "magnetic_order": "none"}, "notes_on_the_results": {"notes": ["Part of In 5p lies far down, among the s bands, which pull its lower mark down to −12.7 eV, and can pull its centre too, which comes out at −5.86 eV, so neither is given as a value.", "Within 1.5 eV of the Fermi level the density of states, per eV and atom and averaged over about 0.1 eV, is highest (0.98) at −1.05 eV. Unaveraged, it is under 0.002, as in a gap or a very light band, from about +0.52 to +1.47 eV."]}, "run_times": {"this_property": ["Our DFT code, r²SCAN single point with density of states (24 atoms, 6×6×6 k-mesh, 10×10×10 k-mesh for the density of states): 7.0 min on 16 vCPUs (Intel Xeon)."]}}